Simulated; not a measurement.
{"formula": "Bi13O20", "space_group": "I23", "property": "Bader charges", "method": {"name": "r²SCAN, with Bader's analysis of the density", "program": "our DFT code", "known_error": "In our tests on over 100 crystals, our DFT code's and VASP's mean charges of an element differed by 0.01 e in the median, and by about 0.3 e at most, in perchlorates, where our DFT code's match a calculation with all the electrons."}, "notes": ["Sites are numbered by element in the order of the structure's list, and are given only where an element's atoms differ by 0.05 e or more.", "A Bader charge is not an oxidation state: in a salt it's usually smaller, and in an alloy it also counts how the atoms share the space.", "Our own script averages the atoms' charges, and gives any maximum of the density on a bond between two like atoms of a non-metal or metalloid to those atoms.", "The values leave out spin–orbit coupling.", "The remaining notes are on the crystal's structure and ground state.", "r²SCAN can choose the wrong magnetic order, or give one to a crystal that really has none."], "caution": "The crystal's structure or ground state is in some doubt; see the notes after the results.", "structure": {"cell": {"a": 10.322}, "sites": [["Bi", "2a", 0, 0, 0], ["Bi", "24f", 0.016, 0.1772, 0.6789], ["O", "8c", 0.1187, 0.1187, 0.1187], ["O", "8c", 0.3133, 0.3133, 0.3133], ["O", "24f", 0.0091, 0.3665, 0.2584]], "relaxed_in": "r²SCAN", "starting_structure": "a calculated one from the Materials Project"}, "values": {"mean_charges_e": {"Bi": 1.89, "O": -1.23}, "charges_of_unlike_sites_e": {"Bi1": 1.98, "Bi2": 1.88, "O1": -1.2, "O2": -1.25, "O3": -1.23}, "mean_basin_volumes_Å3": {"Bi": 20.0, "O": 14.5}}, "ground_state": {"method": "r²SCAN", "program": "our DFT code", "energy_above_hull_meV_per_atom": 24, "magnetic_order": "ferromagnetic", "kind_of_order_is_decided_in_this_method": false}, "notes_on_the_results": {"notes": ["The remaining notes are on the crystal's structure and ground state.", "The magnetic order is undecided, since the lowest states are too close to rank with confidence.", "The gap depends on the order: in r²SCAN and on the same k-points, another state, with opposed spins and no net moment, has a gap that is 0.06 eV wider.", "Where a spin is spread over several atoms, as here, the gap in r²SCAN was typically about half of HSE06's in our tests."]}, "run_times": {"this_property": ["Our DFT code, r²SCAN single point with Bader charges (33 atoms, 108 k-points, spin-polarised): 46 s on 16 vCPUs (AMD EPYC)."]}}